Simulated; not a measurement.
{"step": "Sc(Me-amd)3* → Sc(CH3NC(CH3)NCH2)(Me-amd)2* + H*", "covered_by": "H*, 14 in the cell, or 6.9 a nm²", "abbreviations": {"Me-amd": "N,N'-dimethylacetamidinate, C4H9N2"}, "face": "Al₃Sc(111)", "about": "Part of a network of reactions for the thermal atomic layer deposition of Al3Sc on itself. The slab was cut from the crystal at rev-vdW-DF2's lattice (a = 4.094 Å), and is 7.3 Å thick, with its lowest 50% of atoms held and Al and Sc outermost. In rev-vdW-DF2 it had the lowest surface energy of 9 endings of 5 low-index faces that aren't polar, each in its smallest cell, at chemical potentials midway between those of the film's equilibria with its two neighbouring solids. In rev-vdW-DF2's tests of this slab with Cl, CO and an adatom, a finer k-mesh than the energies' moved an energy of adsorption by up to 0.03 eV (2.3%), a wider cell (where the site was the same) by 0.04 eV (2.8%), and more held layers by 0.11 eV (7.6%), where the percentages are of those energies' mean size.", "method": "Plane-wave PAW DFT in our DFT code. rev-vdW-DF2 made the structures and vibrations, from starts that learned potentials proposed, and r²SCAN+rVV10, optB88-vdW and RPBE are single points on those structures. optB88-vdW is close kin to rev-vdW-DF2, so their agreement shows little. RPBE has no dispersion, so it binds large fragments too weakly, to the slab and to each other. A star marks what is adsorbed. Energies are electronic, with no zero-point energy unless they say so. PET-MAD ran with D3 dispersion. The slab is Al84Sc28, with its lowest 56 atoms held, in a cell of 2.03 nm² by 27.5 Å, with a dipole correction. Its k-mesh is 2×2 shifted for structures and 2×2 shifted for energies, which are extrapolated from a Gaussian smearing of 0.2 eV. Each energy had a search for lower electronic states. rev-vdW-DF2's also tested for a magnet, and the other methods have spin only where it found one. In a bond or a structure the slab's atoms are marked (s) and the layer's (l), and z is from the slab's highest atom under the layer alone. Atoms count as bonded within 1.22 times the sum of their covalent radii plus 0.1 Å, and hollows of different stacking aren't told apart. Wavenumbers are with the slab held still, so by the reduced mass the stretch of a bond to one of its atoms is too low, by up to about half where that atom is much the lighter. The layer is held still too, so the stretch of a heavy atom's bond to one of its light atoms can be several times too low. The layer's copies are spectators, and whatever the equation names is added to them. Every structure has that same count, which stay whole on the slab but are arranged anew, and its energy is taken against the layer alone, as its own search arranged it, which needn't be the lowest way. What is added can squeeze the spectators into the rest of a small cell, which can cost more than on a wide face at this coverage. Only a metal atom that is added, bare or in a complex, may bond to spectators, and not if one of its ligands is their like. Any other bond to one counts as another species, and so as another step. Whether such a layer would form, or last at a process's temperature, isn't tested here. Each reactant and product is at its lowest found, in a cell of its own with the whole layer. But Sc(Me-amd)3* was sought by landing the free molecule, so a lower form may lie behind a barrier. A path may pass through such a form, and the values still count from the given one.", "the_layer_alone_in_rev-vdW-DF2": {"copies_by_their_bonds": {"H to 2 Al and 1 Sc": 14}}, "search": "The learned potential PET-MAD began 18 scans and 40 guesses with the bonds half made, tried tops in 64 further arrangements of the spectators, and refined the lowest. DFT tried 3 of its lowest paths, and a lower one may exist. Moves between sites, of the spectators too, are taken to be faster than the step.", "known_errors": ["Against 15 barriers of small molecules on Ru, Rh, Ir and NiAl, derived from measurements (three are those of functionals that match molecular beams, one of them RPBE), the mean absolute error was 0.41 eV (46% of the mean size) in rev-vdW-DF2, 0.50 (55%) in r²SCAN+rVV10, 0.35 (39%) in optB88-vdW and 0.16 (18%) in RPBE. On average rev-vdW-DF2 put the 7 from the gas 0.56 eV (77%) too low, the 5 splittings on the surface 0.29 eV (31%) too low and the 3 recombinations 0.28 eV (22%) too high. In rev-vdW-DF2, 29 differences between them of over 0.2 eV (0.87 on average) were 58% off, and 86% had the right sign. So rev-vdW-DF2 missed our pass mark (0.2 eV and 25%, with differences under 50% off and 85% right in sign). RPBE met it. Trends between faces are barely tested. No measured case had a halogen, a precursor or a large ligand, or was on Mo or a silicide.", "In all 26 whole reactions that were checked against tabulated enthalpies (of metal halides, carbonyls and RuO₄), all four methods put the way from the gaseous precursor to the film too far uphill, by a mean 1.6 to 1.9 eV a molecule (47% to 57% of the mean size). Their spread doesn't show this error, and how it's shared among the steps is unknown.", "That check is of clean faces. Among spectators only two values were checked, water's binding among O on Ru and CO's barrier to burning among O on Rh (with 0.44 of a layer, against the measured 0.5), and the mean absolute error was 0.18 eV (20% of the mean size) in rev-vdW-DF2, 0.33 (37%) in r²SCAN+rVV10, 0.18 (21%) in optB88-vdW and 0.27 (30%) in RPBE. These are too few for a pass.", "A lower arrangement may exist. A fragment that is no step's reactant has seldom had such a start.", "Of 161 random states and tops on covered faces, a search twice as long from another seed found one lower by over 0.1 eV for 29 (18%), by 1.12 eV at most, and only a higher one for 25. It found one for 1 of the 2 that had none.", "In 14 random cases with no spin in the narrower cells, VASP's r²SCAN+rVV10 gave the saddles' heights over their two ends within 0.008 eV of this program's on average (1.0% of their mean size), and 0.04 eV at worst."], "outcome": "The top is a saddle that was converged on DFT's forces, with a negative curvature along its mode. DFT relaxations from its two sides gave the structures before and after it. Those could stop at 0.05 eV/Å, so either may be a shelf and no true minimum.", "top_above_the_reactants_eV": {"covered": {"rev-vdW-DF2": 1.16, "r²SCAN+rVV10": 1.27, "optB88-vdW": 1.19, "RPBE": 1.28, "range": "0.12 eV, 10% of their mean size (0.11 eV without RPBE)"}, "clean": {"rev-vdW-DF2": 0.92, "r²SCAN+rVV10": 1.01, "optB88-vdW": 0.97, "RPBE": 1.17}}, "top_above_the_free_molecule_eV": {"covered": {"rev-vdW-DF2": -0.83, "r²SCAN+rVV10": -0.73, "optB88-vdW": -1.01, "RPBE": 2.37, "range": "3.38 eV, 274% of their mean size (0.28 eV without RPBE)", "signs": "differ, but only by RPBE's"}, "clean": {"rev-vdW-DF2": -1.69, "r²SCAN+rVV10": -1.71, "optB88-vdW": -1.81, "RPBE": 1.41}}, "rise_of_the_top_from_the_clean_face_eV": {"rev-vdW-DF2": 0.86, "r²SCAN+rVV10": 0.98, "optB88-vdW": 0.8, "RPBE": 0.96, "range": "0.18 eV, 20% of their mean size (0.18 eV without RPBE)", "signs": "agree"}, "entrance": "PET-MAD pressed the molecule through the layer onto the slab and lifted it off in several ways, and DFT relaxed only the highest point of the lowest one or two, with the height of its centre held and springs that keep its bonds from stretching far, which can raise it. A point whose layer then moved by over 0.8 Å is passed over, so the easiest way in may be lower. It lay 2.9 Å from the slab, and at -0.59 eV against the free molecule in rev-vdW-DF2. So no clear barrier over the gas was seen, but the potential may hide one further in.", "rates": {"about": "By transition-state theory, at kT/h over the highest in free energy of the top and the two sides, with no tunnelling, diffusion or count of equivalent paths. Where two fragments meet, a constant is per site, and is to be multiplied by both coverages. The adsorbate's atoms vibrate harmonically on a rigid slab, with imaginary modes and those under 50 cm⁻¹ raised to that, which understates the entropy of what is loosely bound. They leave out the layer's own vibrations and the entropy of its arrangements. The products apart have no energy here, so no rise to them is counted.", "°C": [200, 300, 400], "forward": {"rev-vdW-DF2_zero_point_change_to_the_top_eV": -0.22, "rev-vdW-DF2_prefactor_over_the_top_at_300_°C_per_s": "6.5e+12", "log10_rate_constant_per_s": {"rev-vdW-DF2": [2.7, 4.6, 5.9], "r²SCAN+rVV10": [1.5, 3.6, 5.0], "optB88-vdW": [2.3, 4.2, 5.6], "RPBE": [1.4, 3.5, 4.9], "range": [1.3, 1.1, 1.0], "range_without_RPBE": [1.2, 1.0, 0.9]}}, "from_the_gas": {"about": "Of an ideal gas that is trapped at every collision, and then either leaves or takes this step, on 15 sites a nm². It assumes a free way to where the path begins, which may be a ready hole in the layer, so the real chance may be orders of magnitude lower.", "collisions_per_site_and_s_at_10_Pa": [4700.0, 4200.0, 3900.0], "log10_chance_per_collision_if_the_way_in_is_free": {"rev-vdW-DF2": [-0.4, -1.9, -3.0], "r²SCAN+rVV10": [-1.4, -2.8, -3.8], "optB88-vdW": [0.0, -0.5, -1.7], "RPBE": [-34.3, -30.0, -26.9], "range": [34.3, 29.5, 25.2], "range_without_RPBE": [1.4, 2.3, 2.1]}}}, "in_rev-vdW-DF2": {"apart": {"Sc(Me-amd)3*": "Sc to 3 Al; N to 1 Sc (×2); N to 1 Al (×2)", "H*": "H to 2 Al and 1 Sc"}, "along_the_path": {"before": {"eV_against_the_top_on_the_structures_mesh": -1.09, "parting_C17–H19_Å": 1.1, "bonded": "Sc to 3 Al; N to 1 Sc (×2); N to 1 Al (×2)"}, "top": {"eV_against_the_top_on_the_structures_mesh": 0.0, "parting_C17–H19_Å": 1.75, "bonded": "Sc to 3 Al; C to 1 Sc; H to 1 Al and 1 Sc; N to 1 Sc (×2); N to 1 Al (×2)"}, "after": {"eV_against_the_top_on_the_structures_mesh": -0.69, "parting_C17–H19_Å": 2.83, "bonded": "Sc to 2 Al and 1 Sc; C to 1 Al and 1 Sc; H to 2 Al and 1 Sc; N to 1 Sc (×2); C to 1 Sc; N to 1 Al (×2)"}}, "at_the_top": {"bonds_to_the_slab_Å": {"Sc1–Al(s)": [2.87, 3.23, 3.24], "C17–Sc(s)": [2.49], "H19–Al(s)": [1.85], "H19–Sc(s)": [1.96], "N21–Sc(s)": [2.41], "N27–Al(s)": [2.05], "N36–Sc(s)": [2.46], "N42–Al(s)": [2.15]}, "own_bonds_Å": {"Sc1–N6": 2.21, "C2–N6": 1.45, "Sc1–C7": 2.63, "N6–C7": 1.35, "C7–C8": 1.51, "Sc1–N12": 2.21, "C7–N12": 1.33, "N12–C13": 1.45, "Sc1–N21": 2.29, "C17–N21": 1.38, "Sc1–C22": 2.76, "N21–C22": 1.34, "C22–C23": 1.5, "Sc1–N27": 2.4, "C22–N27": 1.39, "N27–C28": 1.47, "Sc1–N36": 2.41, "C32–N36": 1.47, "Sc1–C37": 2.66, "N36–C37": 1.34, "C37–C38": 1.5, "Sc1–N42": 2.46, "C37–N42": 1.35, "N42–C43": 1.47}, "bader_charge_e": -1.37, "bader_charges_e": {"Sc1": 1.81, "C2": 0.37, "N6": -1.19, "C7": 0.99, "C8": 0.0, "N12": -1.2, "C13": 0.35, "C17": 0.25, "N21": -1.32, "C22": 0.82, "C23": 0.01, "N27": -1.34, "C28": 0.32, "C32": 0.32, "N36": -1.22, "C37": 0.94, "C38": 0.01, "N42": -1.33, "C43": 0.32}, "work_function_eV": {"the_layer_alone": 4.2, "with_it": 2.9}, "wavenumbers_cm-1": "685i 54i 40 52 56 57 67 73 80 92 99 104 119 120 131 141 143 158 161 171 180 186 197 203 226 232 239 252 256 260 276 286 289 314 322 331 342 352 355 374 394 420 420 478 518 525 528 539 549 551 560 564 729 763 784 785 930 936 941 945 979 997 1002 1018 1048 1052 1075 1076 1083 1087 1087 1094 1100 1105 1123 1128 1131 1151 1190 1194 1290 1293 1333 1340 1343 1347 1374 1377 1392 1392 1394 1398 1401 1407 1415 1417 1419 1427 1432 1435 1438 1440 1445 1445 1447 1451 1453 1455 1460 1462 1475 1525 2859 2867 2893 2895 2907 2910 2911 2914 2949 2952 2962 2963 2968 2996 3002 3006 3008 3010 3012 3017 3018 3022 3043 3050 3064 3104", "to_the_nearest_spectators_Å": ["H15–H(l) 2.04", "H34–H(l) 2.29", "H31–H(l) 2.39"], "structure_Å": "Sc1 0.00 0.00 2.57; C2 -1.16 0.21 5.88; H3 -0.90 1.05 6.57; H4 -2.17 0.42 5.51; H5 -1.22 -0.71 6.50; N6 -0.25 0.09 4.76; C7 1.04 -0.22 4.97; C8 1.62 -0.45 6.35; H9 1.56 -1.52 6.61; H10 2.68 -0.16 6.38; H11 1.07 0.11 7.12; N12 1.76 -0.34 3.86; C13 3.16 -0.68 3.91; H14 3.35 -1.62 4.46; H15 3.53 -0.83 2.88; H16 3.78 0.11 4.36; C17 0.97 -3.29 2.61; H18 0.70 -4.18 3.20; H19 1.36 -4.35 1.27; H20 1.98 -2.92 2.77; N21 0.03 -2.29 2.47; C22 -1.29 -2.44 2.67; C23 -1.89 -3.58 3.45; H24 -1.83 -3.36 4.53; H25 -2.94 -3.74 3.19; H26 -1.34 -4.51 3.26; N27 -2.01 -1.29 2.33; C28 -3.26 -1.10 3.07; H29 -3.76 -0.20 2.69; H30 -3.08 -0.98 4.15; H31 -3.97 -1.93 2.92; C32 2.09 2.64 3.24; H33 2.00 2.37 4.31; H34 2.28 3.72 3.15; H35 2.96 2.12 2.83; N36 0.90 2.23 2.47; C37 -0.29 2.62 2.95; C38 -0.40 3.60 4.08; H39 0.38 4.36 3.99; H40 -0.26 3.08 5.04; H41 -1.37 4.09 4.10; N42 -1.37 2.03 2.39; C43 -2.66 2.30 3.05; H44 -2.95 3.36 2.96; H45 -2.65 2.01 4.11; H46 -3.44 1.73 2.53; Al(s) 0.83 -0.21 -0.17; Al(s) -2.05 -1.06 0.29; Al(s) -1.50 1.71 0.27; Sc(s) 0.32 -3.07 0.21; Al(s) 2.44 -4.94 -0.11; Sc(s) 1.34 2.62 0.08; H(l) 3.98 -0.81 0.89; H(l) 2.60 4.04 0.91; H(l) -4.66 -3.38 1.14"}}, "notes": ["Sc(Me-amd)3* is bound differently on the clean face (Sc to 3 Al and 1 Sc; N to 1 Sc (×2); N to 1 Al), so the two faces' values are of unlike states.", "In RPBE the reactant lies above the free molecule at this structure, so barriers and rates from that state mean little there."], "run_times": ["a search for a fragment's layers with the learned potential PET-MAD (160 atoms): 3,886 s on 16 vCPUs (AMD EPYC).", "anneals by molecular dynamics, and relaxations with a learned potential, and not DFT (126 atoms): 134 s on one shared H100.", "relaxations with a learned potential, and not DFT (126 atoms): 1 s on one shared H100.", "rev-vdW-DF2 relaxation of a slab in our DFT code, 5 runs (126 atoms): 63 to 122 s each on 16 vCPUs (AMD EPYC, Intel Xeon).", "rev-vdW-DF2 single point on a slab in our DFT code, with a search for lower electronic states, 4 runs (126 to 172 atoms): 46 to 339 s each on 16 vCPUs (AMD EPYC, Intel Xeon).", "a search for a fragment's poses with the learned potential PET-MAD (158 atoms): 4,463 s on 16 vCPUs (AMD EPYC).", "a search for a step's saddles with the learned potential PET-MAD, 2 runs (158 to 172 atoms): 2,796 to 5,051 s each on 16 vCPUs (AMD EPYC, Intel Xeon).", "a search for a fragment's poses among spectators with the learned potential PET-MAD (172 atoms): 2,567 s on 16 vCPUs (AMD EPYC).", "rev-vdW-DF2 search for a saddle and its ends in our DFT code, with the learned potential PET-MAD choosing the steps (172 atoms): 2,536 s on 16 vCPUs (Intel Xeon).", "r²SCAN+rVV10 single point on a slab in our DFT code, with a search for lower electronic states, 2 runs (126 to 172 atoms): 122 to 152 s each on 16 vCPUs (AMD EPYC).", "optB88-vdW single point on a slab in our DFT code, with a search for lower electronic states, 2 runs (126 to 172 atoms): 50 to 68 s each on 16 vCPUs (AMD EPYC, Intel Xeon).", "RPBE single point on a slab in our DFT code, with a search for lower electronic states, 2 runs (126 to 172 atoms): 40 to 51 s each on 16 vCPUs (AMD EPYC, Intel Xeon).", "rev-vdW-DF2 force constants of an adsorbate by finite differences in our DFT code, 8 runs (172 atoms): 1,239 to 2,726 s each on 16 vCPUs (Intel Xeon)."]}